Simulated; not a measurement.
{"formula": "Cs2Ni3PdF12", "space_group": "R-3m", "property": "magnetic ground state among collinear orders", "method": {"name": "r²SCAN+U (U = 2.4 eV on Ni)", "program": "dft", "known_error": "On oxides and halides with a U in our tests, it told rightly whether a magnet has a net moment or is an antiferromagnet in 158 of 184, missed measured ordered moments by 0.3 μB on average, and gave an order to 10 of 11 that really have none. Its competing phases and elements may have used any of our builds. Put on one zero, their energies agreed within 0.13 meV per atom in nine of ten, but about one magnetic run in fifty ended in another state."}, "notes": ["The moments are spins alone, and a site's is that within a sphere whose radius is about 0.4 of its atom's shortest bond.", "A label such as F2 counts that element's sites, in the structure's order.", "In our tests on five chlorides and bromides, the gap in r²SCAN with a U was up to 1.5 eV too narrow. We have tested no fluoride, whose gap may be several eV too narrow."], "caution": "Some of these results are doubtful; see the notes after them.", "values": {"magnetic_order": "ferrimagnetic", "kind_of_order_is_decided_in_this_method": false, "net_moment_μB_per_formula_unit": 2.0, "magnetisation_T": 0.084, "site_moments_μB": {"Ni": [1.73, -1.72], "F2": [0.06, 0.0]}, "list_of_orders": [{"order": "spins opposed in 2/3 of the Ni–Ni pairs at 3.64 Å, 2/3 at 6.31 Å and 1/3 at 6.42 Å", "energy_meV_per_magnetic_atom": -9.1}, {"order": "the ground state's order (spins opposed in 2/3 of the Ni–Ni pairs at 3.64 Å, 2/3 at 6.31 Å and 2/3 at 6.42 Å)", "energy_meV_per_magnetic_atom": -9.1}, {"order": "spins opposed in 2/3 of the Ni–Ni pairs at 3.64 Å, 1/3 at 6.31 Å and 1/3 at 6.42 Å", "energy_meV_per_magnetic_atom": -8.7}, {"order": "spins opposed in 2/3 of the Ni–Ni pairs at 3.64 Å, 1/3 at 6.31 Å and 2/3 at 6.42 Å", "energy_meV_per_magnetic_atom": -8.7}, {"order": "parallel spins", "energy_meV_per_magnetic_atom": 0}]}, "structure": {"cell": {"a": 7.281, "c": 18.194}, "sites": [["Cs", "6c", 0, 0, 0.3866], ["Ni", "9d", 0.5, 0, 0.5], ["Pd", "3a", 0, 0, 0], ["F", "18h", 0.1286, 0.8714, 0.9428], ["F", "18h", 0.1306, 0.8694, 0.1907]], "relaxed_in": "r²SCAN+U (U = 2.4 eV on Ni)", "starting_structure": "a calculated one from the Alexandria database"}, "ground_state": {"method": "r²SCAN+U", "program": "dft", "energy_above_hull_meV_per_atom": 38}, "notes_on_the_results": {"notes": ["By their coarse meshes of k-points, the list's energies can be several meV off.", "The magnetic order is undecided, since the lowest states are too close to rank with confidence. One of them has opposed spins and no net moment, and the values are for another. Spins are opposed in 2/3 of the Ni–Ni pairs at 3.64 Å.", "This is the lowest state found from eight collinear starts. The list's distances and energies, per Ni, are from rougher runs with fewer k-points, on the structure relaxed from parallel spins. With the full k-points, and relaxed only where that promised a gain, this state lies 9.1 meV per Ni below parallel spins. Relaxing this order promised next to no gain, so its structure is the one to which the parallel start relaxed. The list leaves out further states, from −4.5 up.", "By our own fit to the orders' energies, the Ni–Ni pairs at 3.64 Å favour opposed spins, yet this order has 1/3 of them parallel. So a non-collinear order, which this search leaves out, is likely to be lower."]}}